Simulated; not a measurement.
{"formula": "Ag3MgF6", "space_group": "P2_1/c", "property": "magnetic ground state among collinear orders", "method": {"name": "r²SCAN", "program": "dft", "known_error": "On insulators without a U in our tests, it told rightly whether a magnet has a net moment or is an antiferromagnet in 124 of 135, missed measured ordered moments by 0.4 μB on average, and gave an order to 9 of 22 that really have none. Its competing phases and elements may have used one too. Put on one zero, their energies agreed within 0.13 meV per atom in nine of ten, but about one magnetic run in fifty ended in another state."}, "notes": ["The moments are spins alone, and a site's is that within a sphere whose radius is about 0.4 of its atom's shortest bond.", "A label such as Ag1 counts that element's sites, in the structure's order."], "caution": "Some of these results are doubtful; see the notes after them.", "values": {"magnetic_order": "ferromagnetic", "kind_of_order_is_decided_in_this_method": false, "net_moment_μB_per_formula_unit": 1.0, "magnetisation_T": 0.087, "site_moments_μB": {"Ag1": 0.53, "Ag2": 0.04, "F2": 0.09, "F3": 0.09}, "list_of_orders": [{"order": "spins opposed in none of the Ag1–Ag1 pairs at 5.43 Å, all at 5.62 Å and half at 5.75 Å", "energy_meV_per_magnetic_atom": 0.0}, {"order": "parallel spins", "energy_meV_per_magnetic_atom": 0}, {"order": "spins opposed in all of the Ag1–Ag1 pairs at 5.43 Å, all at 5.62 Å and half at 5.75 Å", "energy_meV_per_magnetic_atom": 0.5}, {"order": "spins opposed in none of the Ag1–Ag1 pairs at 5.43 Å, none at 5.62 Å and half at 5.75 Å", "energy_meV_per_magnetic_atom": 0.8}]}, "structure": {"cell": {"a": 5.428, "b": 5.624, "c": 10.036, "beta": 119.5}, "sites": [["Ag", "2a", 0, 0, 0], ["Ag", "4e", 0.2674, 0.0531, 0.7569], ["Mg", "2d", 0.5, 0, 0.5], ["F", "4e", 0.1897, 0.0346, 0.2897], ["F", "4e", 0.2644, 0.697, 0.0611], ["F", "4e", 0.3717, 0.2076, 0.0625]], "relaxed_in": "r²SCAN", "starting_structure": "a calculated one from the Alexandria database"}, "ground_state": {"method": "r²SCAN", "program": "dft", "energy_above_hull_meV_per_atom": 28}, "notes_on_the_results": {"notes": ["By their coarse meshes of k-points, the list's energies can be several meV off.", "The magnetic order is undecided, since the lowest states are too close to rank with confidence. One of them has opposed spins and no net moment, and the values are for another.", "This is the lowest state found from nine collinear starts. The list's distances and energies, per magnetic atom, are from rougher runs with fewer k-points, on the structure relaxed from parallel spins. With the full k-points, and relaxed only where that promised a gain, the best other state lies within 0.1 meV per magnetic atom of it. The gap depends on the order: in r²SCAN and on the same k-points, another state, with opposed spins and no net moment, has a gap that is 0.07 eV wider. The list leaves out further states, from +1.2 up. The atoms that count as magnetic here are 1/3 of the Ag.", "Without a U, the gap in r²SCAN of a compound with moments on an open d shell can be several times too narrow."]}}